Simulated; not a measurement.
{"formula": "Ni13Pd2", "space_group": "P-1", "property": "orbital make-up of the electronic states", "method": {"name": "r²SCAN, with Löwdin's projections of the states", "program": "our DFT code", "known_error": "In our tests on 61 crystals, our DFT code and VASP agreed within 0.05 eV on a centre and 1 point on a share nine times in ten, but another choice of orbitals often changes a share by 10 to 60% of itself, and typically moves a centre by 0.1 eV, or by 0.3 for an early metal's d and 0.7 for a metal's p."}, "notes": ["Our DFT code projects the states on free atoms' orbitals, made orthogonal by Löwdin's method, and our own script averages over energy, so counts and shares are approximate.", "A shell's centre is the mean energy of the middle 80% of its filled states, over all its element's atoms, and its marks are the means around their 10% and 90% points. Its count includes its share of the bonds, so a formally empty shell has one too.", "Energies are from the Fermi level, and states are counted down to −12 eV. A shell may have gaps between its marks, so its centre is a mean and needn't be a level. Weight in a distant band can pull a mark far out, and the centre too.", "Densities of states are of both spins, and are converged to about 5%, except beside narrow peaks and in dips. Those at the Fermi level are averaged over about 0.1 eV, so beside a steep edge they take in its tail.", "The rest of the states lies in shells that aren't named, such as most elements' outer s, or in no orbital, as between the atoms. Most metals' empty p shells aren't projected on, so their neighbours' counts and shares take in part of that weight.", "The remaining notes are on the crystal's structure and ground state.", "r²SCAN can give a metal moments that are too large, or that the real one lacks, and can choose the wrong order."], "structure": {"cell": {"a": 6.049, "b": 6.072, "c": 6.079, "alpha": 116.64, "beta": 117.03, "gamma": 91.41}, "sites": [["Ni", "1a", 0, 0, 0], ["Ni", "2i", 0.0694, 0.7129, 0.1963], ["Ni", "2i", 0.1174, 0.1511, 0.491], ["Ni", "2i", 0.2749, 0.4239, 0.3622], ["Ni", "2i", 0.3195, 0.1424, 0.9317], ["Ni", "2i", 0.4523, 0.605, 0.1903], ["Ni", "2i", 0.4894, 0.0771, 0.3471], ["Pd", "2i", 0.199, 0.6594, 0.7779]], "relaxed_in": "r²SCAN", "starting_structure": "a calculated one from the Alexandria database"}, "values": {"filled_shells": {"Ni 3d": {"electrons_per_atom": 8.8, "centre_eV": -2.24, "lower_mark_eV": -4.3, "upper_mark_eV": -0.6}, "Pd 4d": {"electrons_per_atom": 9.3, "centre_eV": -3.42, "lower_mark_eV": -5.3, "upper_mark_eV": -1.0}}, "states_at_the_fermi_level_per_eV_per_atom": 1.16, "mean_states_per_eV_per_atom_in_ranges_from_the_fermi_level": {"−1.5 to 0 eV": 1.95, "−0.3 to 0 eV": 1.22, "0 to 0.3 eV": 1.38, "0 to 1.5 eV": 0.66}, "shares_at_the_fermi_level_percent": {"Ni 3d": 86, "Pd 4d": 6, "the rest": 8}, "states_at_the_fermi_level_per_eV_per_atom_of_its_element": {"Ni 3d": 1.15, "Pd 4d": 0.55}}, "ground_state": {"method": "r²SCAN", "program": "our DFT code", "energy_above_hull_meV_per_atom": 108, "magnetic_order": "ferromagnetic"}, "notes_on_the_results": {"notes": ["Within 1.5 eV of the Fermi level the density of states, per eV and atom and averaged over about 0.1 eV, is highest (3.00) at −1.10 eV. Within 1.5 eV of the Fermi level it is lowest (0.31) at +1.15 eV."]}, "run_times": {"this_property": ["Our DFT code, r²SCAN single point with density of states (15 atoms, 392 k-points, 2,366-point k-mesh for the density of states, spin-polarised): 7.2 min on 16 vCPUs (AMD EPYC)."]}}